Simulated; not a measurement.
{"formula": "GaV3O9", "space_group": "C2/c", "property": "lattice thermal conductivity", "of": {"temperature_K": 300}, "method": {"name": "the phonons' Boltzmann equation by relaxation times, with three-phonon and isotope scattering, and wave-like tunnelling between branches, on forces from r²SCAN", "program": "The DFT code and phono3py 4.13, with our own scripts for the force constants", "known_error": "In our tests near 300 K, some in PBEsol, crystals that were too anharmonic for this method or had imaginary modes came out at 0.3 to 4 times the measured value."}, "notes": ["The crystal is taken as perfectly ordered, and any mixing of its elements on one kind of site, as in a solid solution, would usually lower the conductivity, and greatly if their masses differ widely.", "An element's sites are numbered in the order in which the structure lists them.", "Wavevectors q are in the reciprocal axes of the conventional cell.", "The remaining notes are on the crystal's structure and ground state.", "In our tests on thirteen oxides of pentavalent V, the gap in r²SCAN was from 13% narrower than the measured one to 30% wider, and more often wider."], "caution": "Some of these results are doubtful; see the notes after them.", "values": {"conductivity_W_per_m_K": null}, "structure": {"cell": {"a": 13.937, "b": 6.938, "c": 9.948, "beta": 125.86}, "sites": [["Ga", "4c", 0.25, 0.25, 0], ["V", "4e", 0, 0.4815, 0.25], ["V", "8f", 0.1228, 0.1033, 0.1814], ["O", "4a", 0, 0, 0], ["O", "8f", 0.0732, 0.3318, 0.1949], ["O", "8f", 0.1007, 0.3823, 0.9082], ["O", "8f", 0.1645, 0.0321, 0.8443], ["O", "8f", 0.2334, 0.1286, 0.1637]], "relaxed_in": "r²SCAN", "starting_structure": "a calculated one from the Alexandria database"}, "ground_state": {"method": "r²SCAN", "program": "dft", "energy_above_hull_meV_per_atom": 4, "magnetic_order": "none"}, "notes_on_the_results": {"notes": ["The conductivity isn't settled, since the fitted force constants give imaginary phonons, among them one of 17i cm⁻¹ at q = (0, 2/3, 0) (in the Brillouin zone of C2/c), with 68% of its kinetic energy on O (23% on O4 and 16% on O3) and 25% on V (23% on V2), so the crystal may be unstable at 0 K in this method, though the error from the fit or the k-points can be as large in a soft mode.", "With the imaginary modes simply left out, phono3py gives 1.8 W/(m K) at 300 K, as a mean over directions, with principal values from 1.7 to 2.0. That is by relaxation times and tunnelling, and without four-phonon scattering. It may be far off, and counts as no value. In our test in DFT, five real crystals with modes of up to 110i cm⁻¹ came out at 0.3 to 1.9 times their measured conductivities.", "Its harmonic spectrum, by frozen waves, leaves it unsettled whether any mode is imaginary. The lowest came out at 12i cm⁻¹ at q = (0, 2/3, 0)."]}, "run_times": {"this_property": ["Drawing of randomly displaced supercells: 2 s on 4 vCPUs (AMD EPYC).", "r²SCAN single point, 74 runs: from 9 s (78 atoms, 4 k-points) to 48 s (130 atoms, 6 k-points) on 16 vCPUs (AMD EPYC), summing to 23 min.", "r²SCAN DFPT permittivity and Born charges with their ground state (26 atoms, 45 k-points, further k-points of its own for the field's response): 22 s on 16 vCPUs (AMD EPYC).", "phono3py, harmonic phonons, after a fit of force constants to given forces (26 atoms, 210 q-points): 3.7 min on 16 vCPUs (AMD EPYC).", "phono3py, phonon Boltzmann transport by relaxation times with three-phonon scattering, after a fit of force constants to given forces (26 atoms, 210 q-points): 6.7 min on 16 vCPUs (AMD EPYC).", "Together these used 8.9 vCPU-hours."]}}